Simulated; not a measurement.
{"formula": "Cu2ZnGeSe4", "space_group": "I-4", "property": "a calculation that gave no result", "of": "the paramagnet's gap, local moments and mass enhancement, from its d electrons' repulsion", "method": {"name": "DFT+DMFT, starting from the crystal as relaxed in r²SCAN", "program": "Quantum ESPRESSO 7.5", "settings": {"double_counting": "fixed", "bands": "pbesol", "kelvin": 600, "anion_u": true}, "in_general": "Dynamical mean-field theory solves open d shells' density–density repulsion by quantum Monte Carlo, without magnetic order, spin–orbit coupling or correlations between atoms. It starts from DFT, with a fixed U lowering anions' p levels. U is from linear response (±0.5 eV), and J 70% of the atom's. Gaps are mostly within 1 eV of measurement (Fe₂O₃'s is nearly doubled), γ within about threefold. Some Mott insulators stay metallic. This calculation starts from PBEsol's bands. In our tests its gaps on r²SCAN's and PBEsol's bands differed by up to about 0.8 eV, either way. On r²SCAN's its γ was lower in 9 of 10 metals, typically by 15%, and so further below measurement in 8. On r²SCAN's bands over a third of the high-spin oxides of Mn, Fe and Co didn't settle, and so got no values. On PBEsol's, the fluoride MnF₂'s gap is 2 to 4 eV too narrow. Quantum ESPRESSO gives the bands and U. TRIQS gives the orbitals and lattice sums, and w2dynamics the Monte Carlo, which TRIQS repeats. Our own scripts run the loop, fit the self-energy, and derive gaps, masses and γ."}, "notes": ["Its times may leave out other runs that it had begun."], "structure": {"cell": {"a": 5.599, "c": 11.109}, "sites": [["Cu", "2a", 0, 0, 0], ["Cu", "2c", 0, 0.5, 0.25], ["Zn", "2b", 0, 0, 0.5], ["Ge", "2d", 0, 0.5, 0.75], ["Se", "8g", 0.2462, 0.2452, 0.1256]], "relaxed_in": "r²SCAN", "starting_structure": "a calculated one from the Open Quantum Materials Database"}, "notes_on_the_results": {"notes": ["In PBEsol without spin, the d shells of Cu1 and Cu2 have under 0.25 states in the nearest 1.5 eV of the filled bands or of the empty ones. That is this method's cut-off, so it finds no open shell to correlate."]}, "run_times": {"this_calculation": ["Quantum ESPRESSO, PBEsol ground state with its orbital projections (8 atoms): 24 s on 16 vCPUs (AMD EPYC)."]}}